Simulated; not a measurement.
{"formula": "EuZrSe3", "space_group": "Pnma", "property": "dilute substitutional solute", "of": {"solute": "Ca"}, "method": {"name": "r²SCAN supercell, relaxed in a fixed cell and corrected for its strain", "program": "dft", "known_error": "In pure non-magnetic metals, plain r²SCAN missed 22 measured heats of solution by 0.13 eV on average and up to 0.5, 32 changes of volume by 0.6 Å³ and up to 3.8, with transition metals' the worst, and 18 bindings with a vacancy by 0.07 eV and up to 0.2, and all three heats at saturation were 0.3 to 0.7 eV too high; no compound was checked; no magnet was checked in this functional."}, "notes": ["One atom of Ca took the place of one of Eu or Zr or Se in an antiferromagnetic supercell of 60 atoms that repeats every 9.8 Å, and the atoms were relaxed in the fixed cell. Each of five unlike sites was calculated.", "An element's sites are numbered in the order in which the structure lists them.", "The remaining notes are on the crystal's structure and ground state.", "r²SCAN can make the volume of a compound of divalent Eu 5% too small.", "r²SCAN can choose the wrong magnetic order in a metal."], "caution": "The crystal's structure or ground state is in some doubt; see the notes after the results.", "structure": {"cell": {"a": 8.949, "b": 3.961, "c": 14.302}, "sites": [["Eu", "4c", 0.0581, 0.25, 0.179], ["Zr", "4c", 0.3264, 0.25, 0.946], ["Se", "4c", 0.2057, 0.25, 0.7807], ["Se", "4c", 0.3427, 0.25, 0.5188], ["Se", "4c", 0.4861, 0.25, 0.1092]], "relaxed_in": "r²SCAN", "starting_structure": "a measured one from the Crystallography Open Database"}, "values": {"replaces": "Eu", "heat_of_solution_from_its_element_eV": -3.41, "chemical_potential_of_the_replaced_atom_for_that_heat_from_its_element_eV": -3.8, "heat_of_solution_at_saturation_eV": 0.38, "change_of_volume_Å3_per_solute_atom": -2.0}, "ground_state": {"method": "r²SCAN", "program": "dft", "energy_above_hull_meV_per_atom": 8, "magnetic_order": "antiferromagnetic", "kind_of_order_is_decided_in_this_method": false}, "notes_on_the_results": {"notes": ["Its heat of solution on Eu is −3.41 eV, counted from fcc Ca (space group Fm-3m), so dissolving it gives off heat. That is for the growth of the host that favours the solute most, with a chemical potential, counted from the element at 0 K, of −3.80 eV for Eu, in equilibrium with solid EuSe from the Materials Project, solid ZrSe₂ from the Materials Project and solid Eu₅Zr₃Se₁₂ (structure by analogy). The heat would be −3.00 eV on Zr, 1.34 eV on Se3, 1.54 eV on Se2 and 1.80 eV on Se1, in the growth that favours each. So those differences needn't be site preferences. The Ca prefers the site of Eu to that of Zr by 0.41 eV where the host is grown poorest in Eu or Zr, and the site of Eu to that of Zr by 0.89 eV where it is poorest in Se. At saturation the heat on Eu is 0.38 eV, with chemical potentials, counted from the elements at 0 K, of −3.79 eV for Ca and −3.80 eV for Eu, in equilibrium with solid EuSe from the Materials Project and solid CaSe from the Materials Project. The higher the heat at saturation, the less dissolves.", "With the Ca on Eu, relaxing moves the nearest atoms: 8 Se by 0.02 Å inwards on average. The Ca ends 0.06 Å off the site, and as nearest neighbours has 8 Se at 3.04 to 3.48 Å. By the cell's stress and the host's bulk modulus, each atom of Ca would shrink the crystal by 2.0 Å³, or 8% of a mean atom's volume. The Ca itself has next to no moment. The cell has a net moment of 6.91 μB.", "On Zr the Ca would change the volume by +11.1 Å³, and has 6 Se at 2.77 to 2.87 Å. On Se3 it would change the volume by +6.3 Å³, ends 1.06 Å off the site, and has 4 Se at 2.80 to 3.16 Å and 1 Zr at 3.19 Å. On Se2 it would change the volume by +12.1 Å³, ends 1.07 Å off the site, and has 5 Se at 2.94 to 3.36 Å, 1 Eu at 3.23 Å and 2 Zr at 3.31 to 3.35 Å. On Se1 it would change the volume by +8.9 Å³, ends 1.20 Å off the site, and has 3 Se at 2.74 to 2.85 Å.", "No site between the atoms was calculated. Each cell was relaxed again after the Ca had been pushed 0.3 Å off its place, so that no symmetry could hold it. That gained no more than 0.02 eV. A lower form may still have been missed. Zero-point motion and the entropy of vibrations are left out.", "The remaining notes are on the crystal's structure and ground state.", "The magnetic order is undecided, since the lowest states are too close to rank with confidence.", "r²SCAN puts europium's filled 4f states too high, which often closes a gap. In that functional the crystal's electrons nearly fill whole bands, so the real one may well be a semiconductor."]}, "run_times": {"this_property": ["Choice of a supercell: 2 s on 16 vCPUs (AMD EPYC).", "r²SCAN single point, 3 runs (20 atoms, 336 k-points, spin-polarised): 5.2 to 7.4 min each on 16 vCPUs (Intel Xeon), summing to 18 min.", "r²SCAN single point, 5 runs (60 atoms, 112 k-points, spin-polarised): 13 to 32 min each on 32 vCPUs (Intel Xeon), summing to 97 min.", "r²SCAN relaxation in a fixed cell, 15 runs (60 atoms, 12 k-points, spin-polarised): from 2.7 min to 17 min (both of those: 7 steps) on 16 vCPUs, summing to 2.3 h.", "Together these used 93 vCPU-hours.", "Its runs, timed or not, include those on the perfect crystal, but not any shared ones behind its elements' energies and its competing phases."]}}